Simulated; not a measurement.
{"formula": "La2Pd3AuSn4", "space_group": "P-4m2", "property": "surface energy and work function", "of": {"face": "(1 0 0)", "terminations": ["LaPd2Sn2, with LaPdAuSn2 at 2.31 Å beneath it as cut", "LaPdAuSn2, with LaPd2Sn2 at 2.31 Å beneath it as cut"]}, "method": {"name": "r²SCAN on a slab", "program": "dft", "known_error": "In our r²SCAN tests, work functions were 0.2 eV too low on average and up to 0.7 (37 faces of 16 crystals), and five elements' mean surface energies within 21% of measurement; compounds' are untested."}, "notes": ["The surface stress is rough: in our test on one face of a metal, it went from 0.8 to 1.9 N/m with the mesh and the thickness.", "The cut breaks 12.0 La–Sn (3.48 to 3.61 Å), 10.0 La–Pd (3.51 to 3.55 Å), 6.0 Pd–Sn (2.68 to 2.72 Å), 4.0 Pd–Au (3.26 Å), 4.0 Sn–Sn (3.26 Å), 2.0 Au–Sn (2.72 Å) and 2.0 La–Au (3.51 Å) bonds per nm², for the two new faces together.", "The slab's two sides differ, so its energy and stress are their means, and any pair of numbers is in the order of the terminations.", "The slab is bare and stoichiometric. A learned potential (PET-OMat) chose its cut and starting positions, from which r²SCAN relaxed it, with its middle held. A reconstruction may have been missed, and no other thickness was tried.", "The values leave out spin–orbit coupling."], "values": {"mean_surface_energy_J_per_m2": 1.02, "work_function_eV": [4.05, 4.16], "mean_tensile_surface_stress_averaged_over_directions_N_per_m": 2.0, "outer_atoms_move_out_from_slab_middle_A": [{"La": -0.27, "Pd": {"least": -0.28, "greatest": -0.04}, "Sn": 0.25}, {"La": -0.17, "Pd": -0.12, "Au": 0.1, "Sn": {"least": 0.04, "greatest": 0.17}}]}, "structure": {"cell": {"a": 4.611, "c": 10.844}, "sites": [["La", "2g", 0, 0.5, 0.2441], ["Pd", "1a", 0, 0, 0], ["Pd", "2g", 0, 0.5, 0.6263], ["Au", "1b", 0.5, 0.5, 0], ["Sn", "1c", 0.5, 0.5, 0.5], ["Sn", "1d", 0, 0, 0.5], ["Sn", "2g", 0, 0.5, 0.8669]], "relaxed_in": "r²SCAN", "starting_structure": "a calculated one from the Alexandria database", "slab": {"atoms": 30, "thickness_A": 13.8, "surface_cell": {"a": 4.61, "b": 10.84, "gamma": 90.0}}}, "ground_state": {"method": "r²SCAN", "program": "dft", "energy_above_hull_meV_per_atom": 0, "magnetic_order": "none"}, "run_times": {"this_property": ["The learned potential PET-OMat, first guess at the structure, which DFT may not use (10 atoms): 9 s on 4 vCPUs (AMD EPYC).", "The learned potential PET-OMat, screening and relaxations of candidate slabs, 3 runs (at most 112 atoms): from 38 s (1 face) to 5.0 min (13 faces) on 16 vCPUs, summing to 6.3 min.", "r²SCAN relaxation in a fixed cell, 3 runs (cell with vacuum): from 20 s (10 atoms, 64 k-points, 4 steps) to 1.8 min (30 atoms, 32 k-points, 8 steps) on 16 vCPUs, summing to 3.8 min.", "r²SCAN single point, 5 runs: from 15 s (10 atoms, 864 k-points) to 91 s (40 atoms, 45 k-points, cell with vacuum) on 16 vCPUs (AMD EPYC), summing to 4.0 min.", "r²SCAN single point (10 atoms, 144 k-points, cell with vacuum): 46 s on 4 vCPUs (AMD EPYC).", "Together these used 3.8 vCPU-hours.", "These runs were for 3 cuts of its faces together."]}}